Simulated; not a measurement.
{"formula": "LaHPo", "space_group": "P-6m2", "property": "point defect", "of": {"defect": "Mg on La's site"}, "method": {"name": "r²SCAN supercell at one k-point, searched from several starting structures in PBEsol, corrected for its size, and set against HSE06's band edges", "program": "VASP 6.6.1, with our DFT code for the band edges and the permittivity, and pydefect 0.10.1 for the correction", "known_error": "Twenty-four acceptors' levels were 0.26 eV from measured ones on average, and mostly too deep; formation energies were 0.5 eV off for Schottky and Frenkel pairs, nearly all in halides, and a like calculation of neutral oxygen vacancies was 0.8 eV off."}, "notes": ["Charges from +3 to −1 were calculated, in a supercell of 48 atoms whose images lie 11.4 Å apart. There, at one mean-value k-point, away from Γ, VASP relaxed 19 defect structures with PBEsol, and then, with r²SCAN, the best at each charge that the defect held. A relaxation stops, often at its first step in the second functional, once it is predicted to gain under 4 meV more in the first or 8 meV in the second, and that gain is counted. One that runs out of steps may have up to 50 meV left. The size correction (after Kumagai and Oba) uses a static permittivity of 14.4 to 16.9 by axis.", "H₂ is taken as no richer than at 1000 K and 1 bar, and all else is at 0 K.", "The remaining notes are on the crystal's structure and ground state.", "Nearly all the compounds of Po from which the hull is built are copies of like elements' compounds, so a missing competing phase is likelier than usual.", "Without spin–orbit coupling, the gap in r²SCAN of a compound of Pb, Bi or Po can be far wider than the real one, as it is in PbTe and Bi₂Te₃.", "With spin–orbit coupling a gap in r²SCAN is usually too narrow, so it needn't be nearer the real one than the gap without."], "caution": "Some of these results are doubtful; see the notes after them.", "values": {"host_band_gap_eV": 2.23, "stable_charges": [1, -1], "transition_levels": [{"charges": "+1/-1", "above_valence_band_eV": 1.12, "below_conduction_band_eV": 1.12}], "formation_energy_with_fermi_level_at_valence_band_top_eV": {"+3": 2.04, "+1": 1.39, "-1": 3.62}, "formation_energy_with_fermi_level_in_mid_gap_eV": 2.5, "growth_for_these_energies": {"favours_the_defect": "most", "chemical_potentials_from_elements_at_0_K_eV": {"Mg": 0.0, "La": -1.62}, "in_equilibrium_with": ["H₂ gas at 1000 K and 1 bar", "solid MgPo (structure by analogy)"]}}, "structure": {"cell": {"a": 4.294, "c": 4.568}, "sites": [["La", "1a", 0, 0, 0], ["H", "1c", "1/3", "2/3", 0], ["Po", "1f", "2/3", "1/3", 0.5]], "relaxed_in": "r²SCAN", "starting_structure": "a guess, made by putting other elements into another crystal's structure, with its cell estimated from like compounds, by learned potentials and a fit to DFT's volumes"}, "ground_state": {"method": "r²SCAN", "program": "our DFT code", "energy_above_hull_meV_per_atom": 0, "magnetic_order": "none"}, "notes_on_the_results": {"notes": ["Aligned by the mean electrostatic potential, HSE06's valence-band top lies 0.19 eV below r²SCAN's, and its conduction-band bottom 0.09 eV above r²SCAN's, whose gap is 1.95 eV with the supercell's settings. These values leave out spin–orbit coupling, which narrows the ground state's gap by 0.59 eV. Unless it is said below, a deep level stays put while those edges move, so its depth changes by that edge's shift.", "The level (+1/−1) takes more than one electron at once (negative U), and there the charge 0 lies 0.75 eV higher with its hole self-trapped (and its self-interaction taken out).", "At a charge of −1, it has 2 H at 2.16 Å and 4 Po at 3.01 to 3.51 Å, where La had 3 H at 2.48 Å and 6 Po at 3.37 Å (of which 1 H is now 3.36 Å away and 2 Po are now 3.59 to 3.62 Å away), and lies 0.5 Å off the site. At a charge of +1, it has 3 H at 1.79 to 1.96 Å and 4 Po at 3.03 to 3.09 Å, where La had 3 H at 2.48 Å and 6 Po at 3.37 Å (of which 2 Po are now 4.37 to 4.43 Å away), and lies 1.2 Å off the site, and 2 H atoms have moved 1.7 to 2.0 Å towards the defect's site, and two H have formed a bond of 0.78 Å.", "Much of the conduction-band bottom lies on La, whose 4f levels r²SCAN misplaces, so the defect's levels are less sure than usual. Not every starting structure settled in the search for a distortion that traps a hole at a charge of −1, so a lower state at a charge of 0 may have been missed.", "These further numbers aren't settled. A state at a charge of +2 isn't counted, since this method can't put a further, loosely held hole on the same footing as the trapped first one. If it is counted, then by r²SCAN's own states, at +3, +2, +1, 0 and −1, without the trapped one, (+2/+1) lies 0.03 eV above the valence-band top. A carrier in a wide orbital is counted from its band edge there, and moves with it from r²SCAN to HSE06. The energy of so spread a hole depends on the cell. At its one k-point, the perfect crystal's highest filled level lies 0.14 eV below the valence-band top. The distortion that traps the hole costs 0.19 eV, so that its light would peak at 1.68 eV.", "With the Fermi level at the valence-band top, the formation energy is 3.25 eV at a charge of 0. By these runs that charge is never stable.", "At a charge of +3, where it isn't stable, the last carriers may be the band's own, which only so small a cell holds near the defect. This Mg has no valence electron left to give once the defect's charge is −1, so at +1 the further holes are on the host's atoms. Only the nearest neighbours are listed, so longer bonds may be left out."]}, "run_times": {"this_property": ["Our DFT code, r²SCAN single point (3 atoms, 135 k-points): 2 s on 4 vCPUs (Intel Xeon).", "Our DFT code, HSE06 single point with band energies (3 atoms, 135 k-points, bands at 4 k-points): 14 s on 16 vCPUs (AMD EPYC).", "Our DFT code, r²SCAN single point with band energies (3 atoms, 7×7×7 k-mesh, bands at 4 k-points): 3 s on 4 vCPUs (AMD EPYC).", "Our DFT code, r²SCAN DFPT Γ-point phonons, permittivity and Born charges with their ground state (3 atoms, 294 k-points, 384-point k-mesh for the field's response in a reduced basis, 1,440-point k-mesh for the sum of the electric susceptibility): 73 s on 4 vCPUs (AMD EPYC).", "pydefect, finite-size charge corrections, 34 runs: 2 to 4 s each on 4 vCPUs, summing to 86 s.", "Its runs, timed or not, include those on the perfect crystal, and any on an element, but not those behind its hull of competing phases."]}}